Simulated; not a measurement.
{"formula": "NaCePu2S4", "space_group": "P2/m", "property": "orbital make-up of the electronic states", "method": {"name": "r²SCAN, with Löwdin's projections of the states", "program": "our DFT code", "known_error": "In our tests on 61 crystals, our DFT code and VASP agreed within 0.05 eV on a centre and 1 point on a share nine times in ten, but another choice of orbitals often changes a share by 10 to 60% of itself, and typically moves a centre by 0.1 eV, or by 0.3 for an early metal's d and 0.7 for a metal's p."}, "notes": ["Our DFT code projects the states on free atoms' orbitals, made orthogonal by Löwdin's method, and our own script averages over energy, so counts and shares are approximate.", "A shell's centre is the mean energy of the middle 80% of its filled states, over all its element's atoms, and its marks are the means around their 10% and 90% points. Its count includes its share of the bonds, so a formally empty shell has one too.", "Energies are from the Fermi level, and states are counted down to −12 eV, or −17 for Ce 5d, Pu 6d and S 3p. A shell may have gaps between its marks, so its centre is a mean and needn't be a level. Weight in a distant band can pull a mark far out, and the centre too.", "In reality the 5f states of Pu are much changed by spin–orbit coupling and by correlation, which are left out, so their figures are only a rough guide.", "Densities of states are of both spins, and are converged to about 5%, except beside narrow peaks and in dips. Those at the Fermi level are averaged over about 0.1 eV, so beside a steep edge they take in its tail.", "The rest of the states lies in shells that aren't named, such as most elements' outer s, or in no orbital, as between the atoms. Most metals' empty p shells aren't projected on, so their neighbours' counts and shares take in part of that weight.", "The d shells of Ce and Pu are wide enough to take in part of the neighbours' states, so their weight in the filled states and at the Fermi level can be too high.", "These states are calculated without spin–orbit coupling, which would split Ce 4f.", "The remaining notes are on the crystal's structure and ground state.", "r²SCAN leaves the 4f electron of trivalent Ce at the Fermi level, which can make an insulator a metal. A partly filled 4f shell has several states in r²SCAN, and a calculation can end in one that is up to 0.1 eV per atom above the lowest.", "A partly filled 5f shell has several states in r²SCAN, and a calculation can end in one that is up to 0.1 eV per atom above the lowest, with another gap and another ranking of the magnetic orders. In our tests, r²SCAN's volumes for metals with moments on plutonium ran from 6% too small to 10% too large.", "The ground state's moments on plutonium are the spins alone, without the orbital moments that spin–orbit coupling brings. The real moments on plutonium, and their order, may be quite different, and in many such metals they vanish.", "DFT can miss strong correlation in the 5f bands of plutonium, so the real states at the Fermi level may be quite different.", "r²SCAN can give a metal moments that are too large, or that the real one lacks, and can choose the wrong order."], "caution": "The crystal's structure or ground state is in some doubt; see the notes after the results.", "structure": {"cell": {"a": 6.942, "b": 4.03, "c": 7.107, "beta": 108.98}, "sites": [["Na", "1a", 0, 0, 0], ["Ce", "1e", 0.5, 0.5, 0], ["Pu", "1f", 0, 0.5, 0.5], ["Pu", "1g", 0.5, 0, 0.5], ["S", "2m", 0.2473, 0, 0.7455], ["S", "2n", 0.2537, 0.5, 0.2558]], "relaxed_in": "r²SCAN", "starting_structure": "a calculated one from the Alexandria database"}, "values": {"filled_shells": {"Ce 5d": {"electrons_per_atom": 1.9, "centre_eV": null, "lower_mark_eV": null, "upper_mark_eV": -0.6}, "Ce 4f": {"electrons_per_atom": 1.2, "centre_eV": -0.64, "lower_mark_eV": -2.7, "upper_mark_eV": -0.4}, "Pu 6d": {"electrons_per_atom": 2.0, "centre_eV": null, "lower_mark_eV": null, "upper_mark_eV": -0.6}, "Pu 5f": {"electrons_per_atom": 5.5, "centre_eV": -0.97, "lower_mark_eV": -2.1, "upper_mark_eV": -0.3}, "S 3p": {"electrons_per_atom": 4.6, "centre_eV": -4.2, "lower_mark_eV": -5.3, "upper_mark_eV": -3.3}}, "states_at_the_fermi_level_per_eV_per_atom": 0.45, "mean_states_per_eV_per_atom_in_ranges_from_the_fermi_level": {"−1.5 to 0 eV": 1.04, "−0.3 to 0 eV": 0.54, "0 to 0.3 eV": 0.93, "0 to 1.5 eV": 1.3}, "shares_at_the_fermi_level_percent": {"Pu 5f": 72, "Pu 6d": 10, "Ce 4f": 7, "Ce 5d": 6, "S 3p": 3, "the rest": 2}, "states_at_the_fermi_level_per_eV_per_atom_of_its_element": {"Ce 5d": 0.23, "Ce 4f": 0.24, "Pu 6d": 0.18, "Pu 5f": 1.3, "S 3p": 0.03}}, "ground_state": {"method": "r²SCAN", "program": "our DFT code", "energy_above_hull_meV_per_atom": 24, "magnetic_order": "ferrimagnetic", "kind_of_order_is_decided_in_this_method": false}, "notes_on_the_results": {"notes": ["Part of Ce 5d lies far down, among the s bands, which pull its lower mark down to −11.1 eV, and can pull its centre too, which comes out at −4.13 eV, so neither is given as a value.", "Part of Pu 6d lies far down, among the s bands, which pull its lower mark down to −13.7 eV, and can pull its centre too, which comes out at −5.11 eV, so neither is given as a value.", "Within 1.5 eV of the Fermi level the density of states, per eV and atom and averaged over about 0.1 eV, is highest (2.79) at +1.45 eV. Within 1.5 eV of the Fermi level it is lowest (0.44) at −0.05 eV.", "The remaining notes are on the crystal's structure and ground state.", "The magnetic order is undecided, since most of the net moment is that of Ce spins, alone or in chains or layers, on which the other spins' couplings largely cancel, and no order was obtained that differs only in that these alternate."]}, "run_times": {"this_property": ["Our DFT code, r²SCAN single point with density of states (16 atoms, 135 k-points, 800-point k-mesh for the density of states, spin-polarised): 5.7 min on 16 vCPUs (AMD EPYC)."]}}